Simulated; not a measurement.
{"material": "amorphous SiO₂/largely crystalline HfO₂ with an oxide layer of 50% In and 50% Sr", "family": "dipole layers between amorphous silica and largely crystalline hafnia", "design": {"dopant": "Sr", "codopant": "In", "share": 50}, "added_cations_1e14_per_cm2": {"In": 3.63, "Sr": 3.63}, "method": "Learned potentials made this structure. NEP89 quenched the two films, and PET-MAD relaxed them, and then, with every mass set to 25 u, melted the middle of the stack at 5000 K, held it at 3200 K for 4.5 ps, cooled it to 1400 K in 9 ps and then to 100 K, and relaxed it. r²SCAN at 500 eV (PAW, Γ point, dipole correction) then relaxed it for up to 12 steps, towards 0.12 eV/Å. Atoms tagged 0 stayed where the potentials put them, and those tagged 2 moved as one body. The undoped stacks' and crystalline oxides' values were calculated beforehand in the DFT code, with the same PAW files. A threshold shift is the vacuum step of a blank, which is the same stack with a layer of HfO₂, less this stack's.", "check_against_measurements": "This method missed its check: for six elements, differences between mean shifts were 0.32 V off, where 0.25 was allowed and predicting no change gives 0.44. That supports a large change's direction, and not its size. The other quantities are unchecked. No measured shift was compared for In. Measured with Sr alone, in other stacks: the most negative of five caps of unknown dose (Kirsch et al., Applied Physics Letters, 2008), whose shifts were 0.25 to 0.6 V in size (Sivasubramani et al., VLSI Symposium 2007).", "limits": "There is no silicon channel, gate metal or fixed charge, and the layer was put at the interface by hand. The potentials have no explicit long-range electrostatics. PET-MAD's energies favour large dipoles more than r²SCAN's do, so it probably exaggerates differences between layers. The slab's free faces can set its gap. The melt's height is fixed by an assumed volume for each oxide, which the added thickness mostly repeats.", "note": "This is one small glass. Its step scatters from glass to glass by 0.6 to 1.2 V, depending on the layer, so only the mean of many is a prediction. A state's shares are as the DFT code divides it among the atoms, and another division would give other shares.", "zero_of_the_shifts": "The blank only adds HfO₂ to HfO₂, which should shift nothing, yet its vacuum step lies 0.26 ± 0.05 V from that of the stack with no layer, for an unknown cause. So the zero of these shifts is unsure by about that much, and those from the blank were mostly more negative than the measured ones.", "threshold_shift_of_all_cells_V": {"mean": -0.814, "standard_error": 0.07, "cells": 127, "mean_from_the_stack_with_no_layer": -0.549}, "r2SCAN": {"vacuum_step_hafnia_less_silica_eV": -0.27, "slab_gap_eV": 3.63, "highest_filled_state_shares": {"O": 0.94, "Si": 0.05, "Hf": 0.0, "In": 0.0, "Sr": 0.01}, "lowest_empty_state_shares": {"O": 0.57, "Si": 0.04, "Hf": 0.06, "In": 0.29, "Sr": 0.05}, "threshold_shift_V": -1.082, "largest_force_left_eV_per_angstrom": 0.115, "dopants": {"In": {"effective_coordination_number": 4.93, "oxygen_bond_angstrom": 2.126, "share_of_its_oxygens_on_Si": 0.32, "share_of_its_oxygens_on_Hf": 0.74}, "Sr": {"effective_coordination_number": 5.38, "oxygen_bond_angstrom": 2.554, "share_of_its_oxygens_on_Si": 0.52, "share_of_its_oxygens_on_Hf": 0.52}}, "Si_O_Si_bridges": 41, "oxygens_on_one_Si": 13, "O_O_bonds": 0}, "structure_from_the_learned_potentials": {"cell_angstrom": [10.5, 10.5, 29.0], "elements": "O O O O Si O O Si O Si O Si O O O O O Si Si O O Si Si Si O Si O O O Si O O O Si Si O O O Si O Si O O Si O Si O O Si O O O O O Si O O O O O O Si O Si Si O O O Si O O Si O O Hf O O O O O Hf O Hf Hf O O O Hf Hf O Hf Hf O O Hf Hf O O O O O O O O O Hf O O Hf Hf O O O O O O O Hf O O O Hf Hf Hf O Hf Hf O O O Hf O O O Hf O O O Hf O Hf O Hf O O O In O Sr O Sr O O Sr In Sr O In O O O In", "tags": "111010101100111010101010011111110101000001110000000000011001110011110001112212122212112122222111111122121221212212112121112111222212211221112122111111111111111111", "positions_angstrom": [[8.152, 5.388, 16.443], [7.778, 8.159, 9.886], [10.019, 4.196, 10.901], [5.884, 2.443, 5.664], [9.854, 2.584, 10.819], [0.564, 1.267, 5.579], [4.538, 2.109, 12.208], [8.22, 1.629, 8.464], [9.061, 5.961, 9.24], [2.671, 5.917, 10.339], [4.979, 0.571, 7.43], [3.121, 4.092, 7.847], [9.285, 8.482, 13.702], [1.091, 6.221, 10.104], [2.806, 5.474, 11.9], [8.508, 2.124, 5.425], [1.013, 7.144, 13.148], [9.2, 8.319, 6.041], [1.494, 9.293, 8.783], [8.0, 7.351, 5.435], [5.56, 0.846, 10.044], [5.835, 0.018, 8.683], [9.902, 7.054, 13.311], [1.862, 1.843, 8.941], [3.276, 1.653, 5.795], [4.159, 8.121, 9.058], [8.534, 2.042, 9.982], [3.211, 4.82, 9.29], [2.78, 5.486, 14.338], [5.693, 7.847, 15.264], [9.843, 3.457, 15.287], [3.027, 9.273, 9.212], [7.012, 6.582, 7.712], [10.032, 5.774, 10.494], [3.934, 6.487, 6.334], [0.36, 9.584, 9.77], [9.583, 1.3, 7.661], [5.411, 6.386, 5.64], [4.66, 1.943, 6.614], [0.157, 7.94, 5.392], [6.974, 6.236, 6.111], [9.626, 1.953, 12.279], [3.082, 1.519, 9.975], [9.559, 5.021, 15.675], [1.915, 0.639, 7.85], [9.534, 1.0, 6.058], [1.792, 3.168, 7.979], [2.84, 7.321, 5.475], [8.152, 7.243, 8.673], [7.395, 0.229, 8.276], [2.162, 9.77, 5.589], [4.149, 7.168, 7.776], [7.429, 4.682, 5.793], [3.195, 5.057, 6.559], [1.643, 8.293, 5.972], [3.474, 7.747, 13.015], [3.761, 7.128, 10.27], [9.048, 9.944, 5.79], [7.467, 2.858, 7.706], [9.502, 6.693, 11.743], [4.124, 10.048, 11.794], [4.279, 1.05, 11.062], [4.41, 3.12, 7.703], [1.981, 0.748, 6.204], [4.074, 9.229, 13.204], [0.604, 1.995, 9.948], [5.505, 8.967, 8.938], [3.301, 10.133, 14.298], [7.337, 3.072, 6.098], [9.196, 7.953, 7.644], [1.437, 8.235, 7.569], [2.459, 6.512, 13.175], [0.36, 5.477, 16.548], [0.603, 8.553, 19.847], [2.337, 0.501, 23.18], [0.585, 6.9, 23.604], [5.955, 3.521, 17.864], [2.34, 9.748, 21.596], [7.504, 3.389, 20.026], [5.838, 9.755, 21.592], [9.336, 0.502, 23.178], [5.838, 7.228, 21.793], [9.321, 9.833, 19.341], [5.837, 0.505, 23.176], [5.882, 8.647, 18.26], [0.554, 0.551, 19.261], [5.837, 1.978, 21.786], [6.197, 4.675, 16.086], [7.588, 8.342, 22.076], [7.588, 4.459, 23.549], [5.837, 5.754, 23.181], [0.589, 3.087, 22.078], [4.088, 4.458, 23.553], [0.467, 5.822, 19.219], [7.501, 7.418, 18.037], [2.21, 10.047, 19.554], [2.408, 8.786, 17.971], [4.312, 3.726, 15.83], [7.894, 0.578, 14.644], [0.669, 3.439, 20.015], [0.587, 4.457, 23.549], [9.338, 7.223, 21.783], [4.04, 8.668, 19.972], [7.59, 6.902, 23.603], [7.792, 8.454, 19.848], [7.588, 3.092, 22.075], [2.337, 7.22, 21.79], [5.762, 6.134, 17.687], [4.086, 8.34, 22.08], [9.406, 4.486, 19.505], [7.588, 9.709, 23.551], [0.586, 9.707, 23.547], [5.714, 6.249, 14.85], [2.337, 1.97, 21.788], [7.574, 0.512, 19.817], [1.216, 7.928, 15.948], [4.085, 6.9, 23.608], [5.905, 4.784, 19.483], [9.338, 1.973, 21.788], [3.949, 0.733, 19.56], [2.907, 0.838, 17.071], [2.289, 4.74, 19.487], [4.087, 3.091, 22.078], [4.096, 2.185, 18.088], [6.782, 3.356, 14.64], [4.172, 7.47, 18.284], [2.337, 5.751, 23.181], [5.837, 4.506, 21.594], [4.087, 1.65, 23.604], [4.089, 9.709, 23.553], [2.233, 9.636, 15.959], [7.586, 1.652, 23.602], [9.335, 9.751, 21.593], [2.403, 3.493, 17.85], [5.754, 10.162, 19.518], [9.338, 4.5, 21.592], [0.587, 1.648, 23.607], [4.163, 5.921, 19.705], [0.788, 7.338, 17.794], [2.597, 6.175, 17.804], [9.337, 5.753, 23.175], [9.393, 8.197, 17.705], [0.588, 8.337, 22.075], [2.34, 4.499, 21.597], [8.831, 0.266, 17.544], [9.484, 5.82, 14.246], [2.488, 4.834, 16.206], [7.755, 5.816, 19.282], [0.454, 1.907, 17.209], [4.113, 3.368, 19.846], [8.974, 9.485, 11.308], [4.349, 8.136, 16.178], [5.538, 8.918, 13.95], [4.641, 4.165, 13.264], [8.612, 2.382, 14.055], [5.578, 0.882, 15.138], [5.773, 0.969, 17.737], [7.616, 1.96, 18.296], [0.493, 10.491, 15.682], [7.127, 8.234, 15.995], [9.165, 3.265, 18.001], [9.04, 9.611, 15.612]]}, "structure_after_r2SCAN": {"cell_angstrom": [10.5, 10.5, 29.0], "elements": "O O O O Si O O Si O Si O Si O O O O O Si Si O O Si Si Si O Si O O O Si O O O Si Si O O O Si O Si O O Si O Si O O Si O O O O O Si O O O O O O Si O Si Si O O O Si O O Si O O Hf O O O O O Hf O Hf Hf O O O Hf Hf O Hf Hf O O Hf Hf O O O O O O O O O Hf O O Hf Hf O O O O O O O Hf O O O Hf Hf Hf O Hf Hf O O O Hf O O O Hf O O O Hf O Hf O Hf O O O In O Sr O Sr O O Sr In Sr O In O O O In", "tags": "111010101100111010101010011111110101000001110000000000011001110011110001112212122212112122222111111122121221212212112121112111222212211221112122111111111111111111", "positions_angstrom": [[8.364, 5.286, 16.247], [7.801, 8.159, 9.889], [10.041, 4.167, 10.865], [5.884, 2.443, 5.664], [9.876, 2.558, 10.776], [0.564, 1.267, 5.579], [4.599, 2.021, 12.23], [8.22, 1.629, 8.464], [9.051, 5.932, 9.187], [2.677, 5.91, 10.275], [4.979, 0.571, 7.43], [3.121, 4.092, 7.847], [9.441, 8.414, 13.603], [1.104, 6.166, 9.984], [2.853, 5.418, 11.8], [8.508, 2.124, 5.425], [1.152, 7.132, 12.953], [9.2, 8.319, 6.041], [1.503, 9.297, 8.78], [8.0, 7.351, 5.435], [5.58, 0.905, 10.0], [5.835, 0.018, 8.683], [10.056, 6.998, 13.19], [1.862, 1.843, 8.941], [3.276, 1.653, 5.795], [4.161, 8.139, 9.044], [8.522, 2.077, 9.968], [3.273, 4.814, 9.267], [2.952, 5.454, 14.202], [5.925, 7.753, 15.014], [10.081, 3.361, 15.094], [3.047, 9.307, 9.158], [7.012, 6.582, 7.712], [10.055, 5.733, 10.412], [3.934, 6.487, 6.334], [0.381, 9.584, 9.779], [9.583, 1.3, 7.661], [5.411, 6.386, 5.64], [4.66, 1.943, 6.614], [0.157, 7.94, 5.392], [6.974, 6.236, 6.111], [9.742, 1.825, 12.187], [3.084, 1.529, 9.981], [9.778, 4.911, 15.506], [1.915, 0.639, 7.85], [9.534, 1.0, 6.058], [1.792, 3.168, 7.979], [2.84, 7.321, 5.475], [8.152, 7.243, 8.673], [7.395, 0.229, 8.276], [2.162, 9.77, 5.589], [4.149, 7.168, 7.776], [7.429, 4.682, 5.793], [3.195, 5.057, 6.559], [1.643, 8.293, 5.972], [3.63, 7.68, 12.887], [3.722, 7.152, 10.233], [9.048, 9.944, 5.79], [7.467, 2.858, 7.706], [9.564, 6.671, 11.647], [4.221, 9.977, 11.638], [4.307, 1.031, 11.031], [4.41, 3.12, 7.703], [1.981, 0.748, 6.204], [4.26, 9.147, 13.042], [0.589, 1.961, 9.89], [5.517, 8.97, 8.944], [3.53, 10.07, 14.141], [7.337, 3.072, 6.098], [9.196, 7.953, 7.644], [1.437, 8.235, 7.569], [2.583, 6.479, 13.067], [0.574, 5.37, 16.374], [0.86, 8.423, 19.575], [2.602, 0.366, 22.915], [0.849, 6.764, 23.34], [6.173, 3.402, 17.605], [2.605, 9.612, 21.331], [7.759, 3.255, 19.759], [6.102, 9.62, 21.328], [9.601, 0.367, 22.913], [6.102, 7.092, 21.528], [9.572, 9.722, 19.107], [6.102, 0.369, 22.912], [6.145, 8.511, 18.024], [0.806, 0.416, 19.029], [6.102, 1.842, 21.522], [6.396, 4.594, 15.853], [7.853, 8.206, 21.811], [7.852, 4.324, 23.285], [6.101, 5.619, 22.916], [0.853, 2.952, 21.813], [4.353, 4.323, 23.288], [0.723, 5.71, 19.007], [7.755, 7.284, 17.78], [2.481, 9.931, 19.301], [2.662, 8.66, 17.729], [4.54, 3.666, 15.54], [8.041, 0.462, 14.434], [0.926, 3.31, 19.738], [0.852, 4.322, 23.285], [9.602, 7.088, 21.519], [4.29, 8.551, 19.708], [7.855, 6.766, 23.338], [8.065, 8.321, 19.589], [7.853, 2.956, 21.811], [2.602, 7.085, 21.525], [6.0, 6.012, 17.436], [4.351, 8.204, 21.815], [9.662, 4.371, 19.249], [7.852, 9.574, 23.286], [0.85, 9.571, 23.282], [5.95, 6.16, 14.577], [2.602, 1.835, 21.524], [7.828, 0.39, 19.567], [1.45, 7.817, 15.726], [4.35, 6.765, 23.343], [6.159, 4.663, 19.237], [9.603, 1.838, 21.524], [4.216, 0.611, 19.355], [3.119, 0.708, 16.9], [2.537, 4.624, 19.253], [4.351, 2.955, 21.813], [4.343, 2.043, 17.895], [6.984, 3.282, 14.404], [4.421, 7.352, 18.027], [2.601, 5.615, 22.917], [6.101, 4.37, 21.33], [4.351, 1.515, 23.339], [4.353, 9.573, 23.288], [2.427, 9.542, 15.76], [7.851, 1.516, 23.337], [9.599, 9.615, 21.328], [2.671, 3.359, 17.618], [6.019, 10.03, 19.268], [9.603, 4.365, 21.327], [0.852, 1.513, 23.343], [4.424, 5.799, 19.454], [1.028, 7.235, 17.586], [2.832, 6.06, 17.583], [9.602, 5.618, 22.911], [9.63, 8.095, 17.429], [0.853, 8.201, 21.81], [2.604, 4.364, 21.332], [9.083, 0.182, 17.319], [9.705, 5.726, 14.088], [2.687, 4.698, 16.01], [8.0, 5.687, 19.03], [0.701, 1.809, 17.006], [4.368, 3.243, 19.606], [8.998, 9.499, 11.365], [4.59, 8.013, 15.938], [5.754, 8.827, 13.702], [4.841, 4.206, 13.046], [8.79, 2.278, 13.959], [5.7, 0.935, 14.828], [6.002, 0.844, 17.484], [7.846, 1.849, 18.041], [0.703, 10.403, 15.46], [7.352, 8.108, 15.754], [9.399, 3.164, 17.742], [9.222, 9.54, 15.45]]}, "run_times": ["melt and quench of 2 cells with the learned potential PET-MAD, 64 runs (162 atoms): 3,182 to 5,678 s each on 4 vCPUs (AMD EPYC, Intel Xeon).", "r²SCAN relaxation, 128 runs (162 atoms): 132 to 921 s each on 16 vCPUs (AMD EPYC, Intel Xeon).", "HSE06 single point, 4 runs (162 atoms): 503 to 770 s each on 16 vCPUs (AMD EPYC)."]}